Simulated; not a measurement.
{"formula": "Sc4ZrAu5", "space_group": "Pmmm", "property": "Bader charges", "method": {"name": "r²SCAN, with Bader's analysis of the density", "program": "our DFT code", "known_error": "In our tests on over 100 crystals, our DFT code's and VASP's mean charges of an element differed by 0.01 e in the median, and by about 0.3 e at most, in perchlorates, where our DFT code's match a calculation with all the electrons."}, "notes": ["Sites are numbered by element in the order of the structure's list, and are given only where an element's atoms differ by 0.05 e or more.", "A Bader charge is not an oxidation state: in a salt it's usually smaller, and in an alloy it also counts how the atoms share the space.", "Our own script averages the atoms' charges, and gives any maximum of the density on a bond between two like atoms of a non-metal or metalloid to those atoms.", "Electrons between the atoms, as in an electride, count as an atom's unless the density has a maximum there.", "The values leave out spin–orbit coupling.", "The remaining notes are on the crystal's structure and ground state.", "r²SCAN can give a metal moments that are too large, or that the real one lacks, and can choose the wrong order."], "caution": "The crystal's structure or ground state is in some doubt; see the notes after the results.", "structure": {"cell": {"a": 3.373, "b": 6.769, "c": 17.057}, "sites": [["Sc", "4u", 0, 0.2403, 0.2018], ["Sc", "4u", 0, 0.2536, 0.4007], ["Zr", "2m", 0, 0.2726, 0], ["Au", "1d", 0.5, 0, 0.5], ["Au", "1h", 0.5, 0.5, 0.5], ["Au", "2s", 0.5, 0, 0.0924], ["Au", "2s", 0.5, 0, 0.3084], ["Au", "2t", 0.5, 0.5, 0.1165], ["Au", "2t", 0.5, 0.5, 0.2959]], "relaxed_in": "r²SCAN", "starting_structure": "a calculated one from the Alexandria database"}, "values": {"mean_charges_e": {"Sc": 1.66, "Zr": 1.51, "Au": -1.63}, "charges_of_unlike_sites_e": {"Au1": -1.62, "Au2": -1.67, "Au3": -1.59, "Au4": -1.69, "Au5": -1.61, "Au6": -1.61}, "mean_basin_volumes_Å3": {"Sc": 11.0, "Zr": 15.2, "Au": 27.1}}, "ground_state": {"method": "r²SCAN", "program": "our DFT code", "energy_above_hull_meV_per_atom": 18, "magnetic_order": "ferromagnetic", "kind_of_order_is_decided_in_this_method": false}, "notes_on_the_results": {"notes": ["The remaining notes are on the crystal's structure and ground state.", "The crystal's relaxation began in space group P4/mmm with 10 atoms in the primitive cell, and didn't keep that symmetry.", "The magnetic order is undecided, since the lowest states are too close to rank with confidence."]}, "run_times": {"this_property": ["Our DFT code, r²SCAN single point with Bader charges (40 atoms, 128 k-points, spin-polarised): 8.0 min on 16 vCPUs (AMD EPYC)."]}}